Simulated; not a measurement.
{"title": "A matched pair for the selective deposition of Ru: Ru(EtCp)(dmpd), with no inhibitor, on oxidised W and on SiO₂", "precursor": "Ru(EtCp)(dmpd) [(2,4-dimethylpentadienyl)(ethylcyclopentadienyl)ruthenium]", "co-reactant": "H₂ [hydrogen]", "series": ["Selective deposition: Ru(EtCp)(dmpd) [(2,4-dimethylpentadienyl)(ethylcyclopentadienyl)ruthenium], with no inhibitor, on two surfaces. The first is each member in turn, and the second is amorphous SiO₂ with 4.1 OH per nm²", "Selective deposition: each precursor, with no inhibitor, on two surfaces. The first is amorphous WO₃ with 4.1 OH per nm² (a model of tungsten's native oxide), and the second is amorphous SiO₂ with 4.1 OH per nm²"], "method": "Plane-wave PAW DFT, on periodic slabs. Learned potentials quenched any glass and proposed the poses and paths, and r²SCAN+rVV10 refined the lowest, so it gives the structures, bond lengths and charges. The other functionals' energies are single points on those structures, with hybrids only where the slab has a gap. A lower pose or path may exist, and only a few sorts of first reaction were searched.", "known_errors": "Such calculations failed our test of whether they predict a measured selectivity. A kinetic rule, which we fixed beforehand, turned their energies into a call of growth on one surface, on the other, or with no selectivity. It was right for 22 of 50 published cases (44%), where always saying “no selectivity” is right for 25. Of the 25 selective cases it got 6 and had 3 backwards, and it called 9 of the other 25 selective. Where all the functionals agreed it was right for 19 of 38. On 24 further cases it got 11, as does that same guess. This tests the slabs, the energies and that rule together, and says nothing of any one energy's accuracy. The simpler comparisons of rates that are given here weren't tested themselves, and neither they nor the methods' agreement should be read as a forecast of whether or where a film grows. Each surface is one small, ideal patch, which is taken to stay as it is. A rate is that of the most reactive site that was found, however scarce, so a face with few such sites can seem as reactive as one with many. Steps, grain boundaries, dirt, later reactions, the precursor's decomposition in the gas and the growth of nuclei are left out, so a ratio of first steps' rates isn't a film's selectivity. This method's transition states missed our check against measurements: r²SCAN+rVV10 put 18 of 19, mostly of small molecules on silicon and metals, lower against the gas than experiments do, and was off by 0.38 eV on average (76% of their mean size, or 3.7 decades in a rate at 250 °C), and rev-vdW-DF2 by 0.30 eV (59%). A second check judged r²SCAN+rVV10's mean errors by pass marks that we fixed beforehand. Its measurements are mostly of small molecules, and its desorptions mostly of weakly bound ones, near 200 K. The 55 free-energy barriers to desorption from metals were 22% off, mostly too high, which passes, but is no better than guessing one value for all (rev-vdW-DF2 was 30% off, mostly too low, and misses). Without Au and Ag r²SCAN+rVV10's error is 32%, which would miss. The 31 on bare oxides and graphite were 18% off, which passes (rev-vdW-DF2 was 29% off, and misses). The 20 prefactors of desorption were 1.5 decades off, mostly too high, which only just passes, but is no better than guessing one value for all. The 16 free-energy barriers to a first reaction on metals were 26% off, mostly too low, which misses (rev-vdW-DF2 was 26% off, mostly too low, and misses). The 14 free-energy barriers to a layer's decomposition on metals were 51% off, mostly too high, which misses, and is no better than guessing one value for all (rev-vdW-DF2 was 50% off, and misses). The worst was four times too high, in a perfect layer that left its fragments no free site, and 3 more layers gave no value. The 10 chances that a precursor reacts at a collision were 4.2 decades off, too high in 8, which misses, and is no better than guessing one value for all (rev-vdW-DF2 was 4.0 decades off, too high in 8, and misses). About half of those references are our estimates from the dose that saturates a face, whereas the calculation is for its best site. The 12 chances that H₂ or CH₄ reacts at a collision with a metal were 1.6 decades off, too high in 12, which passes (rev-vdW-DF2 was 1.0 decades off, too high in 10, and passes). The 43 full layers' densities were 27% off, which misses. On metals the outcome was right for 42 of 43 molecules that react on heating, and 18 of 27 that leave whole, which misses. Another 5 of its slowest cases hadn't ended. No rate was checked for a precursor of Mo, Ru or Hf, on a native oxide, or for any precursor on a layer. The SiO₂ slab isn't in its lowest form. The values here count from the slab as it was prepared, unless they say otherwise.", "definitions": "Energies are electronic ones, in eV, with no zero-point term. A binding energy, a top and a reaction energy count from the surface and the molecule apart, and are negative where they lie lower. A reaction's top is its highest saddle, or what stands in for one, and its products may lie higher still. Its barrier is that top above the whole molecule's bound state, as it's given. No barrier was searched between that state and the gas or a path's start, so the desorption barrier is taken as the binding's size. A reaction's values are those of the site where its path was followed, and its product may lie lower at another. A table of the fastest reaction's rates takes each method's own fastest at each temperature. A star marks what is bound to the surface, and ·H a molecule or ligand that has taken up a hydrogen.", "rates": {"about": "Rates are by transition-state theory, from each named method's energies on r²SCAN+rVV10's structures, with a value for each temperature. The spread is the range of the methods' logarithms. rev-vdW-DF2 and optB88-vdW are close kin, so their agreement shows little. Gases are ideal, with their translation, rigid rotation, symmetry number and spin. Calculated vibrations are r²SCAN+rVV10's harmonic ones, of the whole molecule and of the surface's light atoms that it engages. A small imaginary one counts as real, and any under 50 cm⁻¹ is raised to that. Estimated vibrations come from a rule of ours, which turns a gas's rigid motions into soft vibrations and is fitted to calculated ones, so their prefactors are only typical ones. On 919 calculated states, most of them outside that fit, it misses the free energy's thermal part by 12% on average (about 13-fold in a rate at 280 °C), and by far more with bulky ligands, so it's shifted to match a like calculated state where there is one. Where H₂ meets a precursor's fragment, the estimate for a top or an added product is instead the median of the like calculated ones, which misses those by 7% on average. Every site is taken to cover 0.2 nm², to match the calculated one, to ignore its neighbours and to trap each molecule that strikes it while it's empty. Desorption follows from that by detailed balance. “At once” marks a constant over kT/h, about 10¹³ s⁻¹, where this theory fails and no spread is given. A reaction's rate is how fast an unreacted site is converted for good, if that were its only reaction. A product can fall back until its by-product leaves, or until a further step uses it up, which is assumed to take a second. Only the time that a site spends unreacted is counted, so a rate can exceed that step's. The rate includes the wait for a molecule, so it can't exceed the collisions, and methods that all reach that limit may still differ on the barrier. Tunnelling, other conformers and a weakly bound molecule's free gliding are left out, so the spread isn't the whole error. These are single steps on an ideal face, and not rates of growth.", "celsius": [150, 250, 350], "pressures_Pa": {"precursor": 10, "co-reactant": 100}}, "surfaces": {"oxidised W": {"is": "amorphous WO₃ with 4.1 OH per nm² (a model of tungsten's native oxide)", "note": "This is one patch of 1.5 nm² of one glass, whose sites differ from each other and from other patches'. All of its W is W(VI), where a real native oxide has lower oxides and the metal beneath it, which can take or give electrons.", "slab's_band_edges_from_the_vacuum_eV": {"r²SCAN+rVV10": {"highest_filled": -8.19, "lowest_empty": -5.36}, "HSE06-D3(BJ)": {"highest_filled": -8.97, "lowest_empty": -5.14}}}, "SiO₂": {"is": "amorphous SiO₂ with 4.1 OH per nm²", "note": "This is one patch of 1.5 nm² of one glass, whose sites differ from each other and from other patches'. It has strained small rings, and hollows about 5 Å deep.", "slab's_band_edges_from_the_vacuum_eV": {"r²SCAN+rVV10": {"highest_filled": -8.15, "lowest_empty": -1.93}, "HSE06-D3(BJ)": {"highest_filled": -9.09, "lowest_empty": -1.75}}}}, "co_reactant_on_the_clean_surface": {"oxidised W": {"cell": "1.46 nm², 105 atoms before the gas, 1×1 k-points and 540 eV", "doubts": ["Some of these results are doubtful; see the notes after them."], "whole_molecule": {"shortest_distances_Å": {"its H to the face's H": 2.03}, "bader_charge_of_the_bound_molecule_e": 0.01, "binding_energy_eV": {"r²SCAN+rVV10": -0.1, "rev-vdW-DF2": -0.09, "optB88-vdW": -0.11, "HSE06-D3(BJ)": -0.12, "ωB97M-V": -0.1, "spread": "0.03 eV (30%)"}, "vibrations": "calculated", "desorption": {"log10_rate_constant_per_second": {"r²SCAN+rVV10": ["at once", "at once", "at once"], "rev-vdW-DF2": ["at once", "at once", "at once"], "optB88-vdW": ["at once", "at once", "at once"], "HSE06-D3(BJ)": [12.9, 13.0, 13.0], "ωB97M-V": ["at once", "at once", "at once"]}}}, "fastest_reaction_by_r²SCAN+rVV10_at_250_C": {"equation": "OH* + H₂ → H* + H₂O", "doubts": ["Some of these results are doubtful; see the notes after them."], "sort": "condensation of its H–H with the face's O–H group", "lengths_at_its_top_Å": {"H–H, parting": 0.91, "H–O, forming": 1.34, "W–H, forming": 1.92}, "barrier_eV": {"rev-vdW-DF2": 1.65, "optB88-vdW": 1.72, "HSE06-D3(BJ)": 1.66, "ωB97M-V": 1.85}, "top_eV": {"rev-vdW-DF2": 1.56, "optB88-vdW": 1.61, "HSE06-D3(BJ)": 1.53, "ωB97M-V": 1.75}, "reaction_energy_with_the_by_product_in_the_gas_eV": {"r²SCAN+rVV10": 1.24, "rev-vdW-DF2": 1.17, "optB88-vdW": 1.23, "HSE06-D3(BJ)": 0.98, "ωB97M-V": 1.02, "spread": "0.26 eV (21%)"}, "vibrations": "calculated and estimated", "notes_on_the_results": {"doubts": ["A constrained structure stands in for its transition state, so its rate is rough."]}}, "other_reactions": [{"equation": "H₂ → H* + H*", "r²SCAN+rVV10": {"top_eV": 1.65, "reaction_energy_eV": 0.95}, "notes_on_the_results": {"doubts": ["At 250 °C its product mostly falls back."]}}], "notes_on_the_results": {"doubts": ["D3's coefficients for W switch near these structures, by a step of about 0.12 eV for each such atom, so HSE06-D3(BJ)'s values are less sure."]}}}, "co_reactant_on_what_the_precursor_leaves_at_250_C": {"oxidised W": {"the_fragment": "It's the product of O–H* + Ru(EtCp)(dmpd) → O–Ru(EtCp)* + Hdmpd. The fragment is taken as given. By r²SCAN+rVV10 at 250 °C and 10 Pa it forms at 10^3.3 s⁻¹ for each site. That first reaction has doubts of its own. An atom that is called the face's may be the fragment's.", "cell": "1.46 nm², 121 atoms before the gas, 1×1 k-points and 540 eV", "doubts": ["Some of these results are doubtful; see the notes after them."], "whole_molecule": {"shortest_distances_Å": {"its H to the face's Ru": 1.76}, "its_most_stretched_bond": "H–H, by 15%", "bader_charge_of_the_bound_molecule_e": -0.02, "binding_energy_eV": {"r²SCAN+rVV10": -0.49, "rev-vdW-DF2": -0.37, "optB88-vdW": -0.36, "HSE06-D3(BJ)": -0.53, "spread": "0.17 eV (35%)"}, "vibrations": "calculated", "desorption": {"log10_prefactor_per_second_at_250_C": 15.2, "log10_rate_constant_per_second": {"r²SCAN+rVV10": [10.5, 11.4, 12.0], "rev-vdW-DF2": [12.0, 12.6, 13.0], "optB88-vdW": [12.0, 12.6, 13.0], "HSE06-D3(BJ)": [10.0, 11.0, 11.7], "spread": [2.0, 1.6, 1.3]}}}, "fastest_reaction_by_r²SCAN+rVV10_at_250_C": {"equation": "Ru(EtCp)* + H₂ → RuH* + EtCpH", "doubts": ["Its top is the highest structure on the lowest way through all that DFT's search calculated, and may be no true saddle.", "Some of these results are doubtful; see the notes after them."], "sort": "transfer of its hydrogen to the fragment's EtCp", "lengths_at_its_top_Å": {"H–H, parting": 3.01, "H–C, forming": 1.1, "Ru–H, forming": 1.57}, "barrier_eV": {"r²SCAN+rVV10": 1.45, "rev-vdW-DF2": 1.36, "optB88-vdW": 1.35, "HSE06-D3(BJ)": 1.59, "spread": "0.24 eV (17%)"}, "top_eV": {"r²SCAN+rVV10": 0.96, "rev-vdW-DF2": 1.0, "optB88-vdW": 0.98, "HSE06-D3(BJ)": 1.06, "spread": "0.10 eV (10%)"}, "reaction_energy_with_the_by_product_in_the_gas_eV": {"r²SCAN+rVV10": 3.62, "rev-vdW-DF2": 3.43, "optB88-vdW": 3.5, "HSE06-D3(BJ)": 3.73, "spread": "0.30 eV (8%)"}, "the_same_with_the_product_settled_to_a_lower_form_which_the_rates_do_not_use_eV": {"r²SCAN+rVV10": 2.97, "rev-vdW-DF2": 2.75, "optB88-vdW": 2.88, "HSE06-D3(BJ)": 3.07, "spread": "0.32 eV (11%)"}, "desorption_barrier_of_the_by_product_eV": {"r²SCAN+rVV10": 3.58, "rev-vdW-DF2": 3.33, "optB88-vdW": 3.39, "HSE06-D3(BJ)": 3.6, "spread": "0.27 eV (8%)"}, "vibrations": "calculated and estimated", "log10_prefactor_per_second_at_250_C": 12.7, "notes_on_the_results": {"doubts": ["An approximate top stands in for its transition state, so its rate is rough. By r²SCAN+rVV10 at 250 °C its product mostly falls back, so its rate rests on the assumed further step, and would be higher if that is quicker."]}}, "log10_rate_of_the_fastest_reaction_per_site_per_second": {"r²SCAN+rVV10": [-12.1, -11.7, -11.4], "rev-vdW-DF2": [-12.8, -12.3, -11.9], "optB88-vdW": [-12.9, -12.3, -11.9], "HSE06-D3(BJ)": [-13.1, -12.5, -12.0], "spread": [1.0, 0.8, 0.6]}, "other_reactions": [{"equation": "Ru(EtCp)* + H₂ → RuH(EtCp)* + H*, with that H on an atom that held the fragment", "r²SCAN+rVV10": {"top_eV": 0.71, "reaction_energy_eV": 0.39}, "notes_on_the_results": {"doubts": ["At 250 °C its product mostly falls back."]}}], "notes_on_the_results": {"doubts": ["D3's coefficients for W switch near these structures, by a step of about 0.12 eV for each such atom, so HSE06-D3(BJ)'s values are less sure."]}}, "SiO₂": {"the_fragment": "It's the product of O–H* + Ru(EtCp)(dmpd) → O–Ru(EtCp)* + Hdmpd. The fragment is taken as given. By r²SCAN+rVV10 at 250 °C and 10 Pa it forms at 10^-3.0 s⁻¹ for each site. That first reaction has doubts of its own. An atom that is called the face's may be the fragment's.", "whole_molecule": {"shortest_distances_Å": {"its H to the face's Ru": 1.74}, "its_most_stretched_bond": "H–H, by 15%", "bader_charge_of_the_bound_molecule_e": -0.03, "binding_energy_eV": {"r²SCAN+rVV10": -0.43, "rev-vdW-DF2": -0.35, "optB88-vdW": -0.35, "HSE06-D3(BJ)": -0.4, "ωB97M-V": -0.42, "spread": "0.08 eV (19%)"}, "vibrations": "calculated", "desorption": {"log10_prefactor_per_second_at_250_C": 15.3, "log10_rate_constant_per_second": {"r²SCAN+rVV10": [11.4, 12.1, 12.6], "rev-vdW-DF2": [12.3, 12.9, "at once"], "optB88-vdW": [12.3, 12.9, "at once"], "HSE06-D3(BJ)": [11.7, 12.4, 12.8], "ωB97M-V": [11.4, 12.2, 12.7], "spread": [0.9, 0.8, null]}}}, "fastest_reaction_by_r²SCAN+rVV10_at_250_C": {"equation": "Ru(EtCp)* + H₂ → RuH* + EtCpH", "doubts": ["Some of these results are doubtful; see the notes after them."], "sort": "transfer of its hydrogen to the fragment's EtCp", "lengths_at_its_top_Å": {"H–H, parting": 2.65, "H–C, forming": 2.07, "Ru–H, forming": 1.59}, "barrier_eV": {"r²SCAN+rVV10": 1.5, "rev-vdW-DF2": 1.35, "optB88-vdW": 1.42, "HSE06-D3(BJ)": 1.62, "ωB97M-V": 1.79, "spread": "0.44 eV (29%)"}, "top_eV": {"r²SCAN+rVV10": 1.08, "rev-vdW-DF2": 1.01, "optB88-vdW": 1.07, "HSE06-D3(BJ)": 1.22, "ωB97M-V": 1.37, "spread": "0.36 eV (33%)"}, "reaction_energy_with_the_by_product_in_the_gas_eV": {"r²SCAN+rVV10": 3.79, "rev-vdW-DF2": 3.8, "optB88-vdW": 3.93, "HSE06-D3(BJ)": 3.65, "ωB97M-V": 3.51, "spread": "0.42 eV (11%)"}, "the_same_with_the_product_settled_to_a_lower_form_which_the_rates_do_not_use_eV": {"r²SCAN+rVV10": 2.72, "rev-vdW-DF2": 3.04, "optB88-vdW": 3.13, "HSE06-D3(BJ)": 2.62, "ωB97M-V": 2.64, "spread": "0.51 eV (19%)"}, "desorption_barrier_of_the_by_product_eV": {"r²SCAN+rVV10": 3.89, "rev-vdW-DF2": 3.82, "optB88-vdW": 3.94, "HSE06-D3(BJ)": 3.64, "ωB97M-V": 3.35, "spread": "0.59 eV (15%)"}, "vibrations": "calculated and estimated", "log10_prefactor_per_second_at_250_C": 12.9, "notes_on_the_results": {"doubts": ["By r²SCAN+rVV10 at 250 °C its product mostly falls back, so its rate rests on the assumed further step, and would be higher if that is quicker.", "Its saddle is very loose, or another motion's."]}}, "log10_rate_of_the_fastest_reaction_per_site_per_second": {"r²SCAN+rVV10": [-10.3, -10.3, -10.3], "rev-vdW-DF2": [-11.1, -11.0, -11.0], "optB88-vdW": [-11.2, -11.1, -11.1], "HSE06-D3(BJ)": [-11.8, -11.3, -11.2], "ωB97M-V": [-13.6, -12.8, -12.5], "spread": [3.3, 2.5, 2.2]}, "other_reactions": [{"equation": "Ru(EtCp)* + H₂ → RuH(EtCp)* + H*, with that H on an atom that held the fragment", "doubts": ["Some of these results are doubtful; see the notes after them."], "r²SCAN+rVV10": {"top_eV": 0.44, "reaction_energy_eV": 0.41}, "notes_on_the_results": {"doubts": ["At 250 °C its product mostly falls back.", "Its product is only a shoulder just past the saddle, and no settled form of it was found."]}}]}}, "comparison": {"about": "These are calculated steps on ideal slabs, and no forecast of whether or where a film grows, even where the methods agree. A rule that we built on such steps called 22 of 50 published cases of selective deposition rightly (44%), where always saying “no selectivity” gets 25. What follows comes from the same states as the rates above. The precursor's uptake is how often an empty site gains it for at least a second. Where the bound molecule stays that long, every collision is assumed to count, less any that a calculated saddle before that state turns back. Otherwise it's the collisions times the chance of its likeliest reaction that leaves its central atom there. It has a range where a product can fall back or carry that atom off, or where the whole molecule, if it ignored its neighbours, would fill most sites but leaves within a second, as the further step that uses that state up takes a second or no time. Where r²SCAN+rVV10 has a by-product leave within that second, its calculated exit is the further step, and gives no range.", "log10_of_the_precursor's_uptake_on_oxidised W_over_that_on_SiO₂": {"r²SCAN+rVV10": ["-1.3 to 6.4", 6.3, 5.2], "rev-vdW-DF2": ["-1.7 to 7.7", 6.7, 5.2], "optB88-vdW": ["0.0 to 4.2", 4.3, 3.4], "HSE06-D3(BJ)": ["-0.1 to 7.9", 6.2, 5.0], "spread": [3.7, 2.4, 1.8]}, "at_250_C": "By r²SCAN+rVV10, on oxidised W the precursor is taken up by reacting (O–H* + Ru(EtCp)(dmpd) → O–Ru(EtCp)* + Hdmpd), at about 10^3 s⁻¹. On SiO₂ the precursor is taken up by reacting (O–H* + Ru(EtCp)(dmpd) → O–Ru(EtCp)* + Hdmpd), at very roughly 10^-3 s⁻¹. On SiO₂ the top is approximate, so the rate is rough. Its calculated uptake is at least tenfold faster on oxidised W by all 4 methods."}}